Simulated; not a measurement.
{"film": "amorphous In–Ga–Zn oxide (In:Ga:Zn = 5:1:3)", "defect": "one added H", "series": "Added H atoms in amorphous In–Ga–Zn oxide (In:Ga:Zn = 5:1:3), from site to site", "method": "Plane-wave PAW DFT in our DFT code, at the one k-point (¼, ¼, ¼) and at the film's own fixed lattice. r²SCAN found the structures, with the middle of a smooth cutoff at 330 eV in the searches and then at 540 eV. HSE06, DD-PBE0 and HISS are single points at those structures, at 510 eV. DD-PBE0 has 1/ε∞ = 0.255 of exact exchange, by the film's calculated ε∞, and HISS is a double range-separated hybrid. An even number of electrons was relaxed without spin, and then tested for a lower magnetic state in r²SCAN, but in the hybrids only at saddles with a narrow gap. \"HSE06, relaxed\" is no single point, but has each structure converged again in HSE06. At each charge DFT relaxed starting structures about the site, and for a full shell that stayed there a learned potential proposed more. The lowest form at the site was taken, which needn't be the lowest in the cell. Where hops were searched, it then settled, step by step, into any lower minimum that it reaches with its electrons kept, either over less than 0.2 eV or, if that minimum is no hop away, by a way no higher than its lowest hop. Values are for the settled form unless they say otherwise. H was searched throughout one sphere, of radius 3.5 Å about an O, so its forms lie at different places. At +1 it's a hydroxyl. At −1 it was searched as H⁻ on metal, and separately as a hydroxyl beside two electrons that metals trap within 4.2 Å of the H, and a level takes the lower of those in each method unless it says otherwise. That second search mostly began by drawing two metals together as the O between them made way. It had no learned potential, hops or settling, so how fast its form arises is unknown, and charge 0 wasn't started from it. A formation energy has the Fermi level at the conduction edge, counts O from ½O₂ and H from ½H₂ at rest, and has Kumagai and Oba's correction for a charge's images. A level (q/q′) is the Fermi level at which those charges tie. Levels are counted from the same method's conduction edge in the perfect cell, with its atoms at rest, so a negative one is in the gap and a positive one in the band. That edge is at Γ, from a 2×2×2 mesh. Electrons that spread over more than a quarter of the atoms are the band's, and give no value. Atoms' shares and charges, lengths and harmonic wavenumbers are r²SCAN's. A free energy adds the ideal gas and three modes for each atom that comes or goes, and no other change in the film's vibrations or edges. To see whether the glass itself had relaxed, each full shell's form was undone, with any missing O put back in the best of up to 25 holes. A form one hop away wasn't, and may include such a gain. It's the end of one of the lowest few hops, and others may end lower. In, Ga and Zn count as bonded to O within 2.65, 2.35 and 2.5 Å, and to H within 2.45, 2.2 and 2.25. A bond to O is broken or made if it passes that by 0.15 Å on both sides. Coordinates are in Å from the O, the vacant site, the H or the middle of two H.", "film's_making": "The film is modelled by 6 cubic, periodic and stoichiometric cells of 168 atoms, with no surface and no hydrogen of their own. A learned potential cooled each from a melt, at 10 K/ps from 1,900 to 700 K, at no pressure. 2 more of this film's cells were dropped for beginning to crystallise. r²SCAN relaxed the cells to zero pressure, though a cube keeps a shear stress of about 1 GPa, and aged them: it put a vacancy (neutral, and +2) or a proton at each O, or a hydride beside each metal atom, relaxed, undid that and relaxed again, and kept any form that was over 0.04 eV lower with no O–O or metal–metal bond. A wider search can still find lower ones. A sputtered or ALD film isn't made so, and its structure may differ.", "known_errors": "At 34 sites r²SCAN's search was repeated with twice the effort and another seed. Of their 60 forms, 49 kept their energy within 0.05 eV. Seven came out lower, by up to 0.4 eV (about 30% of r²SCAN's gap), and four higher, by up to 0.75. Forms in five compositions were relaxed again in cells eight times as large, in r²SCAN at the lower cutoff and with no new search. Some bare vacancies then gave their electrons to the band, and fell by 0.4 to 1.5 eV (30% of r²SCAN's gap or more), so the small cell can hold forms that a film wouldn't. They were all three neutral ones whose filled level lay within 0.3 eV of the conduction edge, three of 13 from there to 0.7, and seven of nine at +1 within 0.6, but none of 13 deeper forms. With electrons kept at the defect, 39 levels moved by 0.05 eV (root mean square; 4% of that gap), and 81 formation energies by 0.06, but 20 others, in which more than five atoms move over 0.5 Å, by 0.18 (15%). At the same structures, 16 r²SCAN levels differed in VASP by 0.04 eV, and 40 formation energies by 0.07 (root mean squares; 3 and 5% of the gap). From each method's conduction edge, 29 levels lay on average 0.57 eV higher in r²SCAN than in the RPA with G₀W₀'s edge, and 0.40 higher in HSE06 (19 and 14% of G₀W₀'s gap). DD-PBE0's and HISS's differed from the RPA's by 2 and 5% of it (root mean squares), though their gaps are 17% wider. Those tests were made before the hydroxyl was searched at −1. With about twice the starts its energy stayed within 0.05 eV at 17 of 24 sites, fell at six, by up to 0.3 eV (about 25% of r²SCAN's gap), and rose at one, by 0.4. A site then also starts from the whole cell's other minima, which lowered about one in eight, by a median of 0.3 eV and up to 1.2. Others may be missed by as much. In cells eight times as large, 20 forms with two electrons trapped beside one H were relaxed again too. Five of the nine whose filled level lay over r²SCAN's conduction edge or within 0.3 eV of it gave them to the band, but none of 11 deeper ones. With their electrons kept, their levels moved by 0.05 eV (root mean square; 3% of r²SCAN's gap). With the hydroxyl, 13 r²SCAN levels differed in VASP by 0.02 eV (2% of the gap), and 11 lay on average 0.57 eV over the RPA's, HSE06's 0.36 over, DD-PBE0's 0.04 under and HISS's 0.06 over (19, 12, 1 and 2% of G₀W₀'s gap). The correction for images puts its whole charge at the H, which by a model of two point charges lowers its level by about 0.02 eV.", "lab_check": "We found no measured thermodynamic level or formation energy of this defect in an amorphous film, so those and their trends with composition are unchecked. r²SCAN and HSE06 make H a shallow donor in crystalline ZnO, In₂O₃ and β-Ga₂O₃, as H or muonium is observed to be, while DD-PBE0 and HISS put its (+1/−1) level 0.3 eV under β-Ga₂O₃'s conduction edge. In dense amorphous InGaZnO₄ each method makes the lowest H⁺ stabler than the lowest H⁻ up to the conduction edge, in all eight cells, and in HSE06 no neutral atom was stable at any of 58 sites, as measured carriers and muons imply. A hydroxyl beside two trapped electrons, which was searched after that check, is stabler than the cell's lowest H⁺ at the edge in one of them in DD-PBE0 and HISS, and in none in r²SCAN or HSE06. With no bar set, H⁻'s filled level there (at the 50 or so sites where it stood out from the valence band) was on average 27% shallower in HSE06 than a measured state that grows with H but may be OH's, and 3 to 6% deeper in HISS and DD-PBE0. Five of hydrogen's harmonic wavenumbers in crystalline ZnO and In₂O₃ were 5.3% from measured ones in r²SCAN (root mean square, with the stretches' anharmonicity taken out), which just misses our bar of 5%. HSE06's gap of amorphous InGaZnO₄ is 21% under measured ones, and DD-PBE0's and HISS's are 8 to 9% over.", "cell": {"atoms": "In40 Ga8 Zn24 O96", "side_Å": 12.89, "film's_density_g/cm³": 6.31}, "site": "cell 6, site 130, an O that was chosen at random, apart from its cell's others", "cell's_gap_eV": {"r²SCAN": 1.07, "HSE06": 2.14, "DD-PBE0": 2.88, "HISS": 3.07, "HSE06, relaxed": 2.16}, "calculated_static_permittivity_in_the_correction": 14.3, "charges": [{"charge": "+1", "starting_structures": "60, of which 18 went to another place or bonding", "hydrogen_is": "a hydroxyl", "hydrogen": [{"nearest_O_Å": 1.008, "next_O_Å": 1.62, "between_those_O_Å": 2.63, "nearest_O's_metals": "In at 2.11 Å (6 O), Zn at 2.13 Å (5 O)", "Bader_charge_e": 0.61}], "from_the_chosen_site_Å": 1.22, "film's_change": {"furthest_move": "In by 0.68 Å", "move_over_0.5_Å": "1 In and 1 O", "bonds_broken": "1 In–O", "bonds_made": "1 In–O and 1 Zn–O"}, "atoms_within_3.5_Å_xyz": "H 0.00 0.00 0.00; O -0.88 0.48 0.13; O 1.36 -0.79 -0.38; In -1.38 0.85 -1.89; O 0.50 -1.55 1.92; In 0.15 -2.55 -0.24; Zn -0.28 0.20 2.57; Zn -2.47 -0.64 1.00; In 2.16 1.58 0.59; O 0.03 -0.70 -2.89; O -1.90 -2.42 0.00; Zn 2.39 -1.61 1.17; In 2.08 -0.47 -2.33; O 1.13 1.61 2.53; O 2.61 1.41 -1.46; O -0.21 2.66 -2.02; O -2.22 0.83 2.37", "H's_wavenumbers_cm⁻¹": [2839, 1104, 1089], "formation_energy_eV": {"r²SCAN": -0.89, "HSE06": -0.87, "DD-PBE0": -0.56, "HISS": -0.62, "HSE06, relaxed": -0.85}, "of_which_the_images'_correction_in_r²SCAN_eV": 0.09}, {"charge": "0", "searched_without": "any start from the hydroxyl beside trapped electrons, which with one electron may be a form too, and the lowest", "starting_structures": "2, of which 2 gave electrons to the conduction band", "no_form": "r²SCAN found none here, and the hybrids weren't tried."}, {"charge": "−1", "searched_as": "H⁻ on metal", "starting_structures": "45, of which 4 went to another place or bonding and 17 gave electrons to the conduction band", "hydrogen_is": "H on metal", "hydrogen": [{"nearest_O_Å": 2.395, "its_metals": "Zn at 1.68 Å (4 O), In at 1.89 Å (5 O)", "Bader_charge_e": -0.42}], "from_the_chosen_site_Å": 2.33, "film's_change": {"furthest_move": "O by 1.35 Å", "move_over_0.5_Å": "1 O and 2 Zn", "bonds_broken": "1 In–O and 2 Zn–O", "bonds_made": "2 Zn–O"}, "atoms_within_3.5_Å_xyz": "H 0.00 0.00 0.00; Zn -0.43 -0.24 1.61; In 1.01 1.33 -0.89; O 0.32 -2.27 0.69; O -0.92 2.42 -0.22; Zn -0.85 -2.32 -0.86; O 1.76 1.68 1.11; O -0.36 -1.35 -2.38; O -2.35 0.50 1.50; O 2.21 -0.19 -1.99; In 2.36 -2.05 0.50; O -0.14 1.07 3.08; O -2.76 -1.74 -0.47; In -0.01 2.77 1.84; Ga -1.04 0.10 -3.16; O 0.24 1.46 -3.00; O -1.28 -1.69 2.66; Zn -2.80 -1.42 1.41", "H's_wavenumbers_cm⁻¹": [1501, 972, 639], "highest_filled_Kohn–Sham_level_with_over_8%_on_H,_where_near_or_over_the_valence_edge_eV": {"r²SCAN": -0.83, "HSE06": -1.72, "DD-PBE0": -2.45, "HISS": -2.53, "HSE06, relaxed": -1.78}, "formation_energy_eV": {"r²SCAN": 1.38, "HSE06": 1.26, "DD-PBE0": 0.93, "HISS": 0.87, "HSE06, relaxed": 1.22}, "of_which_the_images'_correction_in_r²SCAN_eV": 0.09, "to_add_for_a_free_energy_eV": {"for its H, against 0.05 bar of H₂": {"100 °C": 0.31}}}, {"charge": "−1", "searched_as": "a hydroxyl beside two trapped electrons", "starting_structures": "100, of which 77 gave electrons to the conduction band, 3 went to another place or bonding and 7 trapped their charge elsewhere in the film", "hydrogen_is": "a hydroxyl", "hydrogen": [{"nearest_O_Å": 0.995, "next_O_Å": 1.73, "between_those_O_Å": 2.72, "nearest_O's_metals": "Zn at 2.05 Å (5 O), In at 2.15 Å (5 O), In at 2.21 Å (5 O)", "Bader_charge_e": 0.59}], "trapped_electrons": {"of_the_highest_filled_level": "In with 5 O has 15% (and gains 0.47 e), In with 4 O has 15% (and gains 0.48 e)", "closest_of_those_metals": "In–In at 2.84 Å, against 3.56 in the perfect film"}, "from_the_chosen_site_Å": 1.91, "film's_change": {"furthest_move": "O by 1.62 Å", "move_over_0.5_Å": "3 O and 1 In", "bonds_broken": "4 In–O and 1 Zn–O", "bonds_made": "2 In–O and 1 Zn–O"}, "atoms_within_3.5_Å_xyz": "H 0.00 0.00 0.00; O 0.60 -0.72 -0.33; O -0.86 1.43 0.46; O -0.15 -1.16 2.09; In 1.26 2.01 0.76; Zn 1.67 -1.33 1.30; In -0.85 -2.35 0.03; In -1.84 1.10 -1.49; In 1.41 -0.17 -2.24; O -2.51 -0.79 -0.53; O -0.64 -0.29 -2.71; Zn -0.92 0.64 2.60; O 1.88 1.68 -1.29; O 2.48 0.55 1.83; Zn -3.29 -0.20 1.12", "H's_wavenumbers_cm⁻¹": [3079, 1153, 1069], "trapped_electrons'_Kohn–Sham_level_eV": {"r²SCAN": 0.21, "HSE06": -0.19, "DD-PBE0": -0.84, "HISS": -0.54, "HSE06, relaxed": -0.42}, "formation_energy_eV": {"r²SCAN": 0.86, "HSE06": 0.74, "DD-PBE0": 0.44, "HISS": 0.61, "HSE06, relaxed": 0.66}, "of_which_the_images'_correction_in_r²SCAN_eV": 0.09, "to_add_for_a_free_energy_eV": {"for its H, against 0.05 bar of H₂": {"100 °C": 0.45}}, "relaxed_at_+1,_in_r²SCAN_at_the_lower_cutoff": {"over_the_form_given_at_+1_eV": 0.16, "film's_furthest_atom_from_its_first_place_Å": 0.64}}], "level_(+1/−1)_from_the_conduction_edge_eV": {"r²SCAN": 0.88, "HSE06": 0.81, "DD-PBE0": 0.5, "HISS": 0.62, "HSE06, relaxed": 0.75}, "that_level_with_each_form_at_−1_eV": {"searched as H⁻ on metal": {"r²SCAN": 1.14, "HSE06": 1.07, "DD-PBE0": 0.75, "HISS": 0.75, "HSE06, relaxed": 1.03}, "searched as a hydroxyl beside two trapped electrons": {"r²SCAN": 0.88, "HSE06": 0.81, "DD-PBE0": 0.5, "HISS": 0.62, "HSE06, relaxed": 0.75}}, "stable_charge_at_the_conduction_edge,_before_any_hop": {"r²SCAN": "+1", "HSE06": "+1", "DD-PBE0": "+1", "HISS": "+1", "HSE06, relaxed": "+1"}, "those_methods_agree_on_it": true, "notes": ["In the first form at −1, the film doesn't go back once the defect is undone, but in r²SCAN stays 0.12 eV over where it began.", "In the second form at −1, in r²SCAN and HSE06, the highest filled level lies over the conduction edge or within 0.3 eV of it, so in a larger cell the band may take its electrons.", "In the second form at −1, the film doesn't go back once the defect is undone, but in r²SCAN stays 0.10 eV over where it began."], "note_on_the_runs": "A run of rough relaxations has up to four, with the time of all and the steps of the longest.", "run_times": ["rough r²SCAN relaxations of a search, in our DFT code, 33 runs (168 to 169 atoms): 57 to 776 s each on 8 vCPUs (AMD EPYC, Intel Xeon).", "relaxations with a learned potential, and not DFT, 2 runs (169 atoms): 7 to 9 s each on one shared H100.", "r²SCAN relaxation and single point, in our DFT code, 7 runs (168 to 169 atoms): 214 to 351 s each on 8 vCPUs (AMD EPYC, Intel Xeon).", "single points in HSE06, DD-PBE0, HISS, with the search for lower states, in our DFT code, 3 runs (168 to 169 atoms): 37 to 61 s each on one H200.", "HSE06 relaxation and single point, in our DFT code, 3 runs (168 to 169 atoms): 21 to 23 s each on one H200.", "r²SCAN force constants by finite differences, in our DFT code, 3 runs (169 atoms): 300 to 500 s each on 8 vCPUs (AMD EPYC).", "the molecule H₂ in each method, in our DFT code (2 atoms): 44 s on one H200.", "rough r²SCAN relaxations of a search, in our DFT code, 27 runs (168 to 169 atoms): 188 to 4,176 s each on 4 vCPUs (AMD EPYC, Intel Xeon).", "single points in HSE06, DD-PBE0, HISS, with the search for lower states, in our DFT code (169 atoms): 93 s on one H100.", "HSE06 relaxation and single point, in our DFT code (169 atoms): 43 s on one H100.", "single points in r²SCAN, HSE06, DD-PBE0, HISS, with the search for lower states, in our DFT code (168 atoms): 125 s on one H200.", "single points in HSE06, with the search for lower states, in our DFT code (168 atoms): 42 s on one H200."]}